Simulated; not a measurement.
{"formula": "BaLa2Sc2O7", "space_group": "P4_2/mnm", "property": "point defect", "of": {"defect": "K on Ba's site"}, "method": {"name": "HSE06 supercell at one k-point, with the atoms held where r²SCAN left them after a search in PBEsol, and corrected for its size", "program": "VASP 6.6.1, with our DFT code for the band gap and the permittivities, and pydefect 0.10.1 for the correction", "known_error": "Only two deep acceptors' levels were checked, which were 0.06 and 0.13 eV deeper than measured; it binds localised holes less deeply than our study in r²SCAN, by up to 2 eV in the widest gaps."}, "notes": ["Charges from +1 to −1 were calculated, in a supercell of 192 atoms whose images lie 11.6 Å apart. There, at one mean-value k-point, away from Γ, VASP relaxed nine defect structures with PBEsol, and then, with r²SCAN, the best at each charge that the defect held. A relaxation stops, often at its first step in the second functional, once it is predicted to gain under 4 meV more in the first or 8 meV in the second, and that gain is counted. One that runs out of steps may have up to 50 meV left. The size correction (after Kumagai and Oba) uses a static permittivity of 25.", "This K has no valence electron left to give once the defect's charge is −1, so at +1 the further holes are on the host's atoms. Only the nearest neighbours are listed, so longer bonds may be left out.", "The remaining notes are on the crystal's structure and ground state.", "The gap in r²SCAN is typically 20 to 30% too narrow, by our tests."], "caution": "Some of these results are doubtful; see the notes after them.", "values": {"host_band_gap_eV": 5.33, "stable_charges": [1, 0, -1], "further_charges_may_be_stable": true, "transition_levels": [{"charges": "+1/0", "above_valence_band_eV": 0.44, "below_conduction_band_eV": 4.89}, {"charges": "0/-1", "above_valence_band_eV": 0.46, "below_conduction_band_eV": 4.87}]}, "structure": {"cell": {"a": 5.824, "c": 20.663}, "sites": [["Ba", "4f", 0.2418, 0.2418, 0], ["La", "8j", 0.23, 0.23, 0.1836], ["Sc", "8j", 0.2443, 0.2443, 0.4007], ["O", "4e", 0, 0, 0.0942], ["O", "4e", 0, 0, 0.376], ["O", "4g", 0.2813, 0.7187, 0], ["O", "8h", 0, 0.5, 0.11], ["O", "8j", 0.305, 0.305, 0.2921]], "relaxed_in": "r²SCAN", "starting_structure": "a calculated one from the Materials Project"}, "ground_state": {"method": "r²SCAN", "program": "our DFT code", "energy_above_hull_meV_per_atom": 0, "magnetic_order": "none"}, "notes_on_the_results": {"notes": ["VASP then ran HSE06 on three of the defect's structures and on the perfect cell, with the atoms held. Those are the states that were stable in r²SCAN or might become so, and the hybrid hasn't tested any other charge. The valence-band top is the perfect cell's highest level, moved by r²SCAN's step from its k-point to the true top, and the gap of 5.3 eV is HSE06's by our DFT code.", "As the Fermi level rises through the gap, the defect's charge goes from +1 to 0, then −1. (+1/0) lies 0.44 eV above the valence-band top and 4.89 eV below the conduction-band bottom. (0/−1) lies 0.46 eV above the valence-band top and 4.87 eV below the conduction-band bottom.", "Counting from the valence-band top, the study from r²SCAN's energies, in the same gap, has (0/−1) at 0.75 eV. That study's energy at a charge of 0 isn't plain r²SCAN's, whose self-interaction tends to spread a carrier. The trapped hole's energy is taken from its orbital, as calculated in the same structure without that carrier.", "At a charge of −1, it has 12 O at 2.85 to 3.36 Å, where Ba had 12 O at 2.78 to 3.33 Å. At a charge of 0, with one unpaired electron and 75% of the atoms' spin on one O, it has 12 O at 2.84 to 3.37 Å, where Ba had 12 O at 2.78 to 3.33 Å. At a charge of +1, it has 11 O at 2.61 to 3.37 Å, where Ba had 12 O at 2.78 to 3.33 Å (of which 1 O is now 3.46 Å away), and 2 O atoms have moved 0.7 to 0.8 Å off their sites, and two O have formed a bond of 1.53 Å.", "At a charge of +1, HSE06 leaves a force of 0.7 eV/Å, net of any in the perfect cell, on an atom, so that state might gain up to some tenths of an eV by relaxing. With self-interaction taken out, the study in r²SCAN traps a hole 0.75 eV from the valence-band top, at a charge of 0. Methods can differ by half an eV or more on such a carrier, even on one structure.", "Much of the conduction-band bottom lies on La, whose 4f levels r²SCAN misplaces, so the defect's levels are less sure than usual. Not every starting structure settled in the search for a distortion that traps a hole at a charge of −1, so a lower state at a charge of 0 may have been missed.", "No starting structure put a second hole into the first one's distortion, so a state with two may lie lower than any here, which would deepen its level or add one.", "The charge 0 is stable by only 0.01 eV, which is within this method's error, so it may not be stable at all. In the study in r²SCAN, the last hole at a charge of +1 is bound hardly more deeply, if at all, than one that traps itself in the perfect crystal, which gains 0.51 eV with its self-interaction avoided. So it may belong or pass to the host, and that charge may not be stable. HSE06 often makes so wide a gap too narrow, by a few tenths of an eV or, in the widest, by over 2 eV, so levels may lie further from one edge or both than is given, and one just inside the true gap may be missed."]}, "run_times": {"this_property": ["Our DFT code, r²SCAN single point (48 atoms, 16 k-points): 43 s on 4 vCPUs (Intel Xeon).", "Our DFT code, HSE06 single point with band energies (48 atoms, 16 k-points, bands at 2 k-points): 7.2 min on 32 vCPUs (Intel Xeon).", "Our DFT code, r²SCAN single point with band energies (48 atoms, 36 k-points, bands at 4 k-points): 24 s on 16 vCPUs (Intel Xeon).", "Our DFT code, r²SCAN DFPT Γ-point phonons, permittivity and Born charges with their ground state (48 atoms, 16 k-points, 16-point k-mesh for the field's response in a reduced basis): 25 min on 16 vCPUs (AMD EPYC).", "pydefect, finite-size charge corrections, 20 runs: 2 to 22 s each on 4 vCPUs, summing to 2.0 min.", "Its runs, timed or not, include those on the perfect crystal, and the semilocal search for the defect's structures."]}}